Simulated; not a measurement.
{"formula": "Tl4Ta2S11", "space_group": "P-1", "property": "relaxed structure and ground state", "method": {"name": "optB86b-vdW", "program": "VASP 6.6.1", "in_general": "The crystal is relaxed with density functional theory in VASP, a plane-wave PAW code, using optB86b-vdW, a nonlocal van der Waals functional, with spin. DFT starts from a learned potential's guess (PET-MAD or PET-OMat) where that lies near the starting structure, and from the starting structure too where the guess goes far. A few collinear magnetic orders are tried wherever a moment survives, and the relaxation keeps the starting symmetry unless such an order lowers it. All this is at 0 K, for perfectly ordered crystals, without zero-point energy, spin–orbit coupling or a Hubbard U. VASP gives the energies, forces and stresses, and our own optimiser moves the atoms and the cell, with the stress corrected for the finite cutoff.", "caveats": ["Spin–orbit coupling, which is left out, may narrow this gap. In our tests on 202 insulators with thallium, pooled over methods from PBE and r²SCAN to hybrids and G₀W₀, it took 0.15 eV off the gap in the median, and up to 1.0."]}, "values": {"volume_Å3_per_atom": 25.57, "density_g_per_cm3": 5.85, "formation_energy_eV_per_atom": -0.607, "band_gap_eV": 1.36, "least_direct_gap_eV": 1.42, "magnetic_order": "none"}, "structure": {"cell": {"a": 7.757, "b": 8.852, "c": 13.279, "alpha": 72.94, "beta": 88.66, "gamma": 85.93}, "sites": [["Tl", "2i", 0.0026, 0.2798, 0.3843], ["Tl", "2i", 0.2503, 0.5856, 0.9182], ["Tl", "2i", 0.2803, 0.0281, 0.9308], ["Tl", "2i", 0.4372, 0.2393, 0.5212], ["Ta", "2i", 0.1654, 0.8906, 0.3104], ["Ta", "2i", 0.3815, 0.6333, 0.1979], ["S", "2i", 0.0302, 0.3194, 0.6169], ["S", "2i", 0.0947, 0.9301, 0.7493], ["S", "2i", 0.1025, 0.5597, 0.1538], ["S", "2i", 0.1086, 0.8043, 0.1323], ["S", "2i", 0.1365, 0.1407, 0.1681], ["S", "2i", 0.2286, 0.9613, 0.4578], ["S", "2i", 0.2316, 0.5992, 0.39], ["S", "2i", 0.3835, 0.5129, 0.6856], ["S", "2i", 0.457, 0.347, 0.256], ["S", "2i", 0.4673, 0.8697, 0.2472], ["S", "2i", 0.4839, 0.2948, 0.9651]], "relaxed_in": "optB86b-vdW", "starting_structure": "a measured one from the Crystallography Open Database", "before_relaxation": {"space_group": "P-1", "cell": {"a": 7.837, "b": 8.902, "c": 13.176, "alpha": 72.69, "beta": 88.74, "gamma": 85.67}, "sites": [["Tl", "2i", 0.0016, 0.2809, 0.382], ["Tl", "2i", 0.249, 0.5836, 0.9148], ["Tl", "2i", 0.2805, 0.0342, 0.9317], ["Tl", "2i", 0.4362, 0.2377, 0.5264], ["Ta", "2i", 0.1626, 0.8912, 0.3095], ["Ta", "2i", 0.3792, 0.6347, 0.1955], ["S", "2i", 0.027, 0.3195, 0.6167], ["S", "2i", 0.0966, 0.9327, 0.7501], ["S", "2i", 0.104, 0.5601, 0.1519], ["S", "2i", 0.107, 0.8018, 0.13], ["S", "2i", 0.1286, 0.1423, 0.1677], ["S", "2i", 0.2274, 0.9607, 0.4554], ["S", "2i", 0.2299, 0.5995, 0.3903], ["S", "2i", 0.3858, 0.5087, 0.6865], ["S", "2i", 0.4588, 0.3504, 0.2578], ["S", "2i", 0.4595, 0.8722, 0.243], ["S", "2i", 0.4888, 0.2976, 0.967]]}}, "measured": ["Measured at an unlisted temperature: a = 7.837 Å, b = 8.902 Å, c = 13.176 Å, α = 72.69°, β = 88.74° and γ = 85.67° (Teske and Bensch, Zeitschrift für anorganische und allgemeine Chemie 627, 385, 2001; COD 1535383). The relaxed volume is 0.6% smaller. In the measured cell, the relaxed fractional coordinates put every atom within 0.09 Å of its measured place."], "notes_on_the_results": {"notes": ["Relaxed Tl₄Ta₂S₁₁: space group P-1, 34 atoms in the primitive cell, 25.57 Å³ per atom, 5.85 g/cm³", "Neighbours: Tl1 has 9 S at 3.06 to 3.55 Å [2 more S at 3.84 to 3.89 Å]. Tl2 has 7 S at 2.96 to 3.46 Å [1 more S at 3.70 Å]. Tl3 has 6 S at 3.00 to 3.28 Å [1 more S at 3.70 Å]. Tl4 has 8 S at 3.01 to 3.48 Å [1 more S at 3.70 Å]. Ta1 and Ta2 have 7 S at 2.30 to 2.74 Å [distorted TaS₇ pentagonal bipyramid]. S1, S2, S3 and S8 have 1 S at 2.10 to 2.12 Å, 1 Ta at 2.44 to 2.47 Å (S–S–Ta 64 to 67°) and 3 Tl at 3.06 to 3.53 Å. S4 has 1 S at 2.10 Å, 2 Ta at 2.53 and 2.74 Å and 2 Tl at 3.15 and 3.28 Å. S5 has 1 S at 2.12 Å, 1 Ta at 2.45 Å (S–S–Ta 65°) and 1 Tl at 3.55 Å. S6 and S11 have 1 Ta at 2.30 to 2.32 Å and 4 Tl at 2.96 to 3.35 Å. S7 has 1 S at 2.10 Å, 2 Ta at 2.50 and 2.72 Å and 3 Tl (1 at 3.42, 1 at 3.45 and 1 at 3.46 Å). S9 has 1 S at 2.12 Å, 1 Ta at 2.45 Å (S–S–Ta 64°) and 2 Tl at 3.16 and 3.37 Å. S10 has 2 Ta at 2.48 and 2.50 Å (86° apart) and 2 Tl at 3.00 and 3.03 Å. The shortest Ta–Ta distance is 3.40 Å, Tl–Ta 3.76 Å and Tl–Tl 3.81 Å.", "Formation energy: −0.607 eV per atom, from hcp Tl (space group P6_3/mmc), bcc Ta (space group Im-3m) and orthorhombic S₈ (space group Fddd).", "Magnetism: no moments survive from a start with parallel spins.", "Band gap (optB86b-vdW): 1.36 eV, indirect, from a point near k = (−0.15, 0.23, 0.03) to a point near k = (−0.23, 0.44, 0.52). At their nearest, the two edges' k-points lie 0.26 Å⁻¹ apart. The least direct gap is 1.42 eV, at a point near k = (−0.22, 0.42, 0.56). Spin–orbit coupling, which is left out, may narrow this gap. In our tests on 202 insulators with thallium, pooled over methods from PBE and r²SCAN to hybrids and G₀W₀, it took 0.15 eV off the gap in the median, and up to 1.0. Here k is in the reciprocal axes of the conventional cell."]}, "run_times": {"this_calculation": ["The learned potential PET-MAD, first guess at the structure, which DFT may not use (34 atoms): 15 s on 4 vCPUs (Intel Xeon).", "VASP, optB86b-vdW single point (34 atoms, 8 k-points, spin-polarised, light settings): 5.9 min on 32 vCPUs (AMD EPYC).", "The learned potential PET-OMat, finite-difference Hessian to precondition DFT's relaxation, 2 runs (34 atoms): 17 to 20 s each on 4 vCPUs (Intel Xeon).", "VASP, optB86b-vdW relaxation, 2 runs (34 atoms): 18 min (24 k-points, 3 steps) and 25 min (8 k-points, 7 steps) on 32 vCPUs (Intel Xeon).", "VASP, optB86b-vdW single point with band energies (34 atoms, 18 k-points, bands at 189 k-points): 34 min on 32 vCPUs (Intel Xeon).", "Together these used 44 vCPU-hours."]}}